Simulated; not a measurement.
{"formula": "Cu2ZnSiS4", "space_group": "Pmn2_1", "property": "point defect", "of": {"defect": "interstitial H"}, "method": {"name": "HSE06 supercell at one k-point, with the atoms held where r²SCAN left them after a search in PBEsol, and corrected for its size", "program": "VASP 6.6.1, with our DFT code for the band gap and the permittivities, and pydefect 0.10.1 for the correction", "known_error": "Hydrogen's levels were 0.09 eV from measured ones on average in eight semiconductors."}, "notes": ["Charges from +1 to −1 were calculated, in a supercell of 64 atoms whose images lie 11.5 Å apart. There, at one mean-value k-point, away from Γ, VASP relaxed twelve defect structures with PBEsol, and then, with r²SCAN, the best at each charge that the defect held. A relaxation stops, often at its first step in the second functional, once it is predicted to gain under 4 meV more in the first or 8 meV in the second, and that gain is counted. One that runs out of steps may have up to 50 meV left. The size correction (after Kumagai and Oba) uses a static permittivity of 8.2 to 9.2 by axis.", "Only its likeliest places were calculated, so a lower one may have been missed. Only the nearest neighbours are listed, so longer bonds may be left out.", "The remaining notes are on the crystal's structure and ground state.", "r²SCAN puts Cu's and Ag's filled d levels too high, so such a compound's gap is typically 0.6 to 1.1 eV too narrow, and can close."], "caution": "Some of these results are doubtful; see the notes after them.", "structure": {"cell": {"a": 7.311, "b": 6.41, "c": 6.116}, "sites": [["Cu", "4b", 0.248, 0.1717, 0], ["Zn", "2a", 0, 0.3483, 0.4908], ["Si", "2a", 0, 0.6702, 0.9897], ["S", "2a", 0, 0.3553, 0.8738], ["S", "2a", 0, 0.6804, 0.3405], ["S", "4b", 0.2371, 0.8341, 0.8712]], "relaxed_in": "r²SCAN", "starting_structure": "a measured one from the Crystallography Open Database"}, "values": {"host_band_gap_eV": 2.67, "stable_charges": [1, -1], "transition_levels": [{"charges": "+1/-1", "above_valence_band_eV": 1.12, "below_conduction_band_eV": 1.54}]}, "ground_state": {"method": "r²SCAN", "program": "our DFT code", "energy_above_hull_meV_per_atom": 0, "magnetic_order": "none"}, "notes_on_the_results": {"notes": ["VASP then ran HSE06 on four of the defect's structures and on the perfect cell, with the atoms held. Those are the states that were stable in r²SCAN or might become so, and the hybrid hasn't tested any other charge. The valence-band top is the perfect cell's highest level, moved by r²SCAN's step from its k-point to the true top, and the gap of 2.7 eV is HSE06's by our DFT code.", "As the Fermi level rises through the gap, the defect's charge goes from +1 to −1. (+1/−1) lies 1.12 eV above the valence-band top and 1.54 eV below the conduction-band bottom. It takes more than one electron at once (negative U), and there the charge 0 lies 0.44 eV higher.", "Counting from the valence-band top, the study from r²SCAN's energies, in the same gap, has (+1/−1) at 1.13 eV.", "At a charge of +1, it has 1 S at 1.40 Å, and one Cu atom has moved 0.8 Å away from it. At a charge of −1, it has 1 Si at 1.48 Å.", "HSE06 often makes so wide a gap too narrow, by a few tenths of an eV or, in the widest, by over 2 eV, so levels may lie further from one edge or both than is given, and one just inside the true gap may be missed.", "Another form of this crystal is 2 meV per atom lower, so this one may be unstable to a distortion that this supercell can't hold."]}, "run_times": {"this_property": ["Our DFT code, r²SCAN single point (16 atoms, 36 k-points): 14 s on 4 vCPUs (AMD EPYC).", "Our DFT code, HSE06 single point with band energies (16 atoms, 36 k-points, bands at 1 k-point): 91 s on 16 vCPUs (AMD EPYC).", "Our DFT code, r²SCAN single point with band energies (16 atoms, 64 k-points, bands at 4 k-points): 20 s on 4 vCPUs (AMD EPYC).", "Our DFT code, r²SCAN DFPT Γ-point phonons, permittivity and Born charges with their ground state (16 atoms, 54 k-points, 54-point k-mesh for the density and further k-points of its own for the field's response): 68 s on 16 vCPUs (AMD EPYC).", "pydefect, finite-size charge corrections, 21 runs: 1 to 3 s each on 4 vCPUs, summing to 49 s.", "Its runs, timed or not, include those on the perfect crystal, and the semilocal search for the defect's structures."]}}